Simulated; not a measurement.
{"formula": "Cs2ZnGe3Se8", "space_group": "P2_12_12_1", "property": "a calculation that gave no result", "of": "the gap in a hybrid made for molecules, with unscreened exchange at long range", "method": {"name": "a long-range corrected hybrid, starting from the crystal as relaxed in r²SCAN+rVV10", "program": "The DFT code and perhaps", "settings": {"hybrid": "LC-wPBE"}, "in_general": "CAM-B3LYP (Yanai et al., 2004) and LC-ωPBE (Vydrov and Scuseria, 2006) lack a crystal's screening. Spin–orbit coupling and zero-point motion are left out. Allowing for those, in our tests CAM-B3LYP's gaps were 1 to 3 eV too wide in semiconductors and main-group oxides, and LC-ωPBE's 4 to 5, reaching 5 and 7 with partly filled d shells. CAM-B3LYP was within about 1 eV in alkali halides and alkaline-earth fluorides. The DFT code gives the levels and the moments. Our own scripts find the band edges, taking levels between the k-mesh's points from a like hybrid of shorter range."}, "notes": ["Its times may leave out other runs that it had begun."], "structure": {"cell": {"a": 7.578, "b": 12.493, "c": 17.674}, "sites": [["Cs", "4a", 0.2462, 0.1837, 0.3488], ["Cs", "4a", 0.2475, 0.1213, 0.9472], ["Zn", "4a", 0.0094, 0.9985, 0.6522], ["Ge", "4a", 0.009, 0.5196, 0.3474], ["Ge", "4a", 0.2368, 0.5519, 0.6782], ["Ge", "4a", 0.2373, 0.5622, 0.017], ["Se", "4a", 0.0037, 0.8947, 0.0478], ["Se", "4a", 0.0062, 0.902, 0.2612], ["Se", "4a", 0.0157, 0.115, 0.7647], ["Se", "4a", 0.0201, 0.1176, 0.5406], ["Se", "4a", 0.2374, 0.3662, 0.6422], ["Se", "4a", 0.2406, 0.1282, 0.1505], ["Se", "4a", 0.2402, 0.374, 0.8444], ["Se", "4a", 0.2401, 0.3766, 0.0521]], "relaxed_in": "r²SCAN+rVV10", "starting_structure": "a measured one from the Crystallography Open Database"}, "notes_on_the_results": {"notes": ["The run of LC-ωPBE didn't finish."]}, "run_times": {"this_calculation": ["LC-ωPBE single point (56 atoms, 4 k-points): 20 min on 32 vCPUs (AMD EPYC).", "The DFT code, double-range-separated hybrid single point with band energies, unfinished (56 atoms, 4 k-points, bands at 3 k-points): 10 h on 32 vCPUs (Intel Xeon).", "Together these used 330 vCPU-hours."]}}